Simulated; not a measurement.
{"formula": "Y8RuAg2", "space_group": "C2/m", "property": "orbital make-up of the electronic states", "method": {"name": "r²SCAN, with Löwdin's projections of the states", "program": "our DFT code", "known_error": "In our tests on 61 crystals, our DFT code and VASP agreed within 0.05 eV on a centre and 1 point on a share nine times in ten, but another choice of orbitals often changes a share by 10 to 60% of itself, and typically moves a centre by 0.1 eV, or by 0.3 for an early metal's d and 0.7 for a metal's p."}, "notes": ["Our DFT code projects the states on free atoms' orbitals, made orthogonal by Löwdin's method, and our own script averages over energy, so counts and shares are approximate.", "A shell's centre is the mean energy of the middle 80% of its filled states, over all its element's atoms, and its marks are the means around their 10% and 90% points. Its count includes its share of the bonds, so a formally empty shell has one too.", "Energies are from the Fermi level, and states are counted down to −12 eV, or −17 for Y 4d. A shell may have gaps between its marks, so its centre is a mean and needn't be a level. Weight in a distant band can pull a mark far out, and the centre too.", "Densities of states are of both spins, and are converged to about 5%, except beside narrow peaks and in dips. Those at the Fermi level are averaged over about 0.1 eV, so beside a steep edge they take in its tail.", "The rest of the states lies in shells that aren't named, such as most elements' outer s, or in no orbital, as between the atoms. Most metals' empty p shells aren't projected on, so their neighbours' counts and shares take in part of that weight.", "The d shell of Y is wide enough to take in part of the neighbours' states, so its weight in the filled states and at the Fermi level can be too high."], "caution": "The crystal's structure or ground state is in some doubt; see the notes after the results.", "structure": {"cell": {"a": 17.446, "b": 5.262, "c": 6.834, "beta": 108.13}, "sites": [["Y", "4i", 0.0897, 0, 0.4295], ["Y", "4i", 0.1604, 0, 0.9678], ["Y", "4i", 0.3022, 0, 0.6928], ["Y", "4i", 0.4713, 0, 0.2055], ["Ru", "2a", 0, 0, 0], ["Ag", "4i", 0.3163, 0, 0.2857]], "relaxed_in": "r²SCAN", "starting_structure": "a calculated one from the Alexandria database"}, "values": {"filled_shells": {"Y 4d": {"electrons_per_atom": 2.1, "centre_eV": -1.26, "lower_mark_eV": -3.3, "upper_mark_eV": -0.2}, "Ru 4d": {"electrons_per_atom": 7.5, "centre_eV": -1.93, "lower_mark_eV": -2.4, "upper_mark_eV": -1.2}, "Ag 4d": {"electrons_per_atom": 9.7, "centre_eV": -5.18, "lower_mark_eV": -5.3, "upper_mark_eV": -5.1}}, "states_at_the_fermi_level_per_eV_per_atom": 0.67, "mean_states_per_eV_per_atom_in_ranges_from_the_fermi_level": {"−1.5 to 0 eV": 0.83, "−0.3 to 0 eV": 0.89, "0 to 0.3 eV": 0.65, "0 to 1.5 eV": 1.08}, "shares_at_the_fermi_level_percent": {"Y 4d": 77, "Ru 4d": 3, "Ag 4d": 1, "the rest": 19}, "states_at_the_fermi_level_per_eV_per_atom_of_its_element": {"Y 4d": 0.7, "Ru 4d": 0.2, "Ag 4d": 0.047}}, "ground_state": {"method": "r²SCAN", "program": "our DFT code", "energy_above_hull_meV_per_atom": 44, "magnetic_order": "ferromagnetic", "kind_of_order_is_decided_in_this_method": false}, "notes_on_the_results": {"notes": ["Within 1.5 eV of the Fermi level the density of states, per eV and atom and averaged over about 0.1 eV, is highest (1.73) at +1.45 eV. Within 1.5 eV of the Fermi level it is lowest (0.54) at −1.15 eV.", "The remaining notes are on the crystal's structure and ground state.", "The magnetic order is undecided, since a rougher run with opposed spins, which are slight within the atomic spheres, ended near or below parallel spins and wasn't followed up. DFT often gives a metal weak moments that the real one lacks, so this one's may not be real."]}, "run_times": {"this_property": ["Our DFT code, r²SCAN single point with density of states (11 atoms, 294 k-points, 1,690-point k-mesh for the density of states, spin-polarised): 2.3 min on 16 vCPUs (AMD EPYC)."]}}